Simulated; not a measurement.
{"formula": "Cu8ZnAl2", "space_group": "P-1", "property": "relaxed structure and formation energy", "method": {"name": "r²SCAN", "program": "dft", "known_error": "On alloys and other crystals with few anions or none in our tests, it missed measured formation enthalpies by 0.05 eV per atom and volumes by 1.5% on average. Its competing phases and elements may have used any of our builds. Put on one zero, their energies agreed within 0.13 meV per atom in nine of ten, but about one magnetic run in fifty ended in another state."}, "notes": ["A learned potential took the relaxation's first steps, and DFT finished it. No distortion of lower symmetry was looked for, except any that an order of spins or orbitals brings, so the crystal may be unstable against one.", "The hull is built from a list of measured and predicted phases of these elements, in the same method. Most of those were relaxed by a learned potential and then loosely by DFT, which in a few left the potential's cell as it was.", "In our tests the cohesive energies of 22 transition metals missed by 0.4 eV per atom on average, and a compound carries its elements' errors in proportion.", "The states at the Fermi level are averaged over about 0.1 eV.", "A label such as Cu1 counts that element's sites, in the structure's order.", "The formation energy is relative to fcc Cu, hcp Zn and fcc Al.", "Our list of phases has no other structure of this formula, so none was compared."], "structure": {"cell": {"a": 4.426, "b": 4.474, "c": 6.837, "alpha": 84.07, "beta": 91.66, "gamma": 81.37}, "sites": [["Cu", "2i", 0.0874, 0.4526, 0.1828], ["Cu", "2i", 0.1766, 0.9065, 0.3637], ["Cu", "2i", 0.2713, 0.3647, 0.545], ["Cu", "2i", 0.4562, 0.2732, 0.908], ["Zn", "1a", 0, 0, 0], ["Al", "2i", 0.3733, 0.8145, 0.7221]], "relaxed_in": "r²SCAN", "before_relaxation": {"source": "a calculated one from the Alexandria database", "space_group": "P-1", "cell": {"a": 4.536, "b": 4.584, "c": 6.781, "alpha": 81.39, "beta": 88.99, "gamma": 82.15}, "sites": [["Cu", "2i", 0.0888, 0.4512, 0.183], ["Cu", "2i", 0.1755, 0.907, 0.3647], ["Cu", "2i", 0.2716, 0.3666, 0.5463], ["Cu", "2i", 0.4563, 0.2726, 0.9074], ["Zn", "1a", 0, 0, 0], ["Al", "2i", 0.3758, 0.8143, 0.7221]]}}, "values": {"formation_energy_eV_per_atom": -0.151, "energy_above_hull_meV_per_atom": 18, "cohesive_energy_eV_per_atom": 3.77, "band_gap_eV": 0.0, "states_at_fermi_level_per_eV_per_atom": 0.28, "unenhanced_sommerfeld_coefficient_mJ_per_K2_per_mol_of_atoms": 0.66, "density_g_per_cm3": 7.84, "volume_Å3_per_atom": 12.09, "magnetic_order": "none", "dimensions_of_bonding": 3, "is_polar": false, "nearest_neighbours_Å": {"Cu–Al": 2.54, "Cu–Cu": 2.54, "Cu–Zn": 2.56}, "neighbours": {"Cu1": "2 Al at 2.54 and 2.58 Å, 8 Cu at 2.56 to 2.63 Å and 2 Zn at 2.56 and 2.60 Å [cuboctahedron]", "Cu2": "8 Cu at 2.54 to 2.61 Å, 3 Al (1 at 2.55, 1 at 2.56 and 1 at 2.58 Å) and 1 Zn at 2.56 Å [cuboctahedron]", "Cu3": "9 Cu at 2.54 to 2.60 Å and 3 Al (1 at 2.54, 1 at 2.56 and 1 at 2.60 Å) [cuboctahedron]", "Cu4": "7 Cu at 2.56 to 2.63 Å, 2 Zn at 2.56 and 2.57 Å and 3 Al at 2.59 Å [cuboctahedron]", "Zn": "10 Cu (6 at 2.56, 2 at 2.57 and 2 at 2.60 Å) and 2 Al at 2.67 Å [cuboctahedron]", "Al": "11 Cu at 2.54 to 2.60 Å and 1 Zn at 2.67 Å [cuboctahedron]"}, "shortest_distances_of_other_pairs_Å": {"Al–Al": 3.6}, "lowest_mixture_of_other_formulas": [{"formula": "Cu10Al3", "space_group": "P6_3/m", "share_of_atoms": 0.788, "formation_energy_eV_per_atom": -0.188, "structure_is_by_analogy": true}, {"formula": "Cu3Zn", "space_group": "Pm-3m", "share_of_atoms": 0.108, "formation_energy_eV_per_atom": -0.076, "structure_is_by_analogy": true}, {"formula": "Cu5Zn8", "space_group": "I-43m", "share_of_atoms": 0.104, "formation_energy_eV_per_atom": -0.126, "structure_is_from": "the Materials Project"}], "energy_above_that_mixture_meV_per_atom": 18}, "notes_on_the_results": {"notes": ["The relaxed crystal is itself among the listed phases, one from Alexandria.", "No lower state came from starting with parallel spins."]}, "run_times": {"relaxation_and_ground_state": ["The learned potential PET-MAD, first guess at the structure, which DFT may not use (11 atoms): 13 s on 4 vCPUs (AMD EPYC).", "r²SCAN single point (11 atoms, 75 k-points, spin-polarised): 33 s on 4 vCPUs (Intel Xeon).", "r²SCAN single point, 4 runs (11 atoms): from 8 s (240 k-points, light settings) to 22 s (704 k-points) on 16 vCPUs (AMD EPYC), summing to 53 s.", "r²SCAN relaxation, 2 runs (11 atoms): 21 s (324 k-points, 5 steps) and 41 s (704 k-points, 6 steps) on 16 vCPUs (AMD EPYC).", "r²SCAN single point with band energies (11 atoms, 360 k-points, bands at 834 k-points): 32 s on 16 vCPUs (AMD EPYC).", "Together these used 42 vCPU-minutes."]}}